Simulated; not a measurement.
{"material": "Tl on GaN(000-1)", "family": "contacts to nitride semiconductors", "design": {"semiconductor": "GaN", "face": "(000-1)", "contact": "Tl"}, "name": "Tl on GaN(000-1)", "semiconductor": "GaN", "semiconductor_face": "(000-1)", "contact": "Tl", "contact_structure": "hcp", "contact_space_group": "P6_3/mmc", "spin": "none, so any magnetic order is left out", "terminating_element": null, "segregated_element": null, "method": "Periodic cells of alternating semiconductor and contact, each with two interfaces and its own orientation of the contact, which takes the strain. The learned potential PET-MAD chose each cell's endings and arrangement. Our DFT code then relaxed all but the semiconductor's middle in r²SCAN (PAW, 480 eV). A barrier joins r²SCAN's Fermi level to the bulk's HSE06 band edges through the electrostatic potential in that middle, with spin–orbit coupling in the valence edge. It is the named face's, and the interface energy is the mean of that face's and the opposite one's. The interface energy is against the bulk semiconductor and the strained contact, whose strain energy is the learned potential's, at the chemical potentials given, which are in the middle of any range that is left free, and against the pure element for any added atoms. That with no reservoir has each cell at the potentials that favour it least, of those that the two crystals allow. A relaxation has settled once its forces are under 0.12 eV/Å and the next step promises under 0.03 eV, or once they are under 0.35 eV/Å and two steps have gained under 0.03 eV.", "check_against_measurements": {"summary": "This method failed its comparison with measurements on such contacts. Against published electron barriers of 13 contacts on GaN and AlN, it was 1.16 eV off (root mean square), though studies of n-type and p-type layers differ by more than that among themselves. Within one study, the difference between two contacts was 1.00 eV off, which is worse than the 0.42 eV of predicting none. AlGaN₂, BN, most compounds and interface energies are unchecked. That comparison came before the search was made to favour stoichiometric faces, and a rerun of most of its cases was still worse than predicting none. The calculated gaps of GaN and AlN are 3.15 and 5.61 eV, against a measured 3.43 (Liu et al., MRS Proceedings) and 6.02 (Physical Review B 82, 075208, 2010). So these values are this method's, and aren't known to be a real contact's.", "properties": {}}, "notes": ["with one cell, the barrier is that of the arrangement found, and another search could give a different one", "on this polar face the barrier is rough, as the potential's slope in the semiconductor's middle is followed in a straight line to the face", "every interface is clean and at 0 K; the search lets the outer 3 to 4 Å of each crystal mix, which for a reactive metal can take up most or all of the contact, as that may be only 11 Å thick", "the search is short and can miss the lowest arrangement, and the barriers have no image lowering or band bending", "the k-mesh is shifted to leave out the zone's centre, so states at a band's very edge aren't sampled; a negative barrier means that the Fermi level lies in the band, and its size is rough", "VASP supplied the band edges' small steps from the k-mesh to the true extrema, and the spin–orbit shift", "in choosing the cells, any more or less N than a stoichiometric face has was priced at whichever end of the semiconductor's range of chemical potentials favours it least", "the search could add or remove outer atoms, so the element that meets the contact needn't be the one that usually ends this face"], "electron_barrier_eV": 2.2, "hole_barrier_eV": 0.95, "hse06_band_gap_eV": 3.15, "interface_energy_J_per_m2": 1.61, "interface_energy_with_no_reservoir_J_per_m2": 1.61, "values_are": "means over the cells", "cells_without_a_result": 0, "barrier_standard_error_eV": 0.27, "barrier_standard_error_is": "from the 0.27 eV by which such a contact's cells usually scatter", "chemical_potentials_against_the_elements_eV": {"Ga": -0.65, "N": -0.65, "Tl": 0.0}, "cells": [{"contact_face": "(0001)", "contact_strains_percent": [4.2, 4.2], "area_angstrom2": 35.2, "formula": "Ga36N36Tl22", "electron_barrier_eV": 2.2, "hole_barrier_eV": 0.95, "interface_energy_J_per_m2": 1.61, "rough_electron_barrier_at_the_opposite_face_eV": 0.57, "k_mesh": [6, 6, 1], "largest_force_eV_per_angstrom": 0.11, "relaxation_settled": true, "thickest_mixed_layer_angstrom": 0.0, "contact_atoms": 22, "contact_atoms_over_3.6_angstrom_from_the_semiconductors": 15, "structure_from_the_learned_potential": {"lattice_angstrom": [[6.377, 0.0, 0.0], [3.188, 5.523, 0.0], [-0.4, 0.97, 42.812]], "species": ["Tl", "Tl", "Tl", "Tl", "Tl", "Tl", "N", "Ga", "Ga", "N", "N", "N", "Ga", "Ga", "Ga", "Ga", "Ga", "N", "N", "N", "N", "Ga", "Ga", "Ga", "Ga", "Ga", "N", "N", "N", "N", "Ga", "Ga", "Ga", "Ga", "N", "N", "N", "N", "Ga", "Ga", "Ga", "Ga", "N", "N", "N", "N", "Ga", "Ga", "Ga", "Ga", "N", "N", "N", "N", "Ga", "Ga", "Ga", "Ga", "N", "N", "N", "N", "Ga", "Ga", "Ga", "Ga", "N", "N", "N", "N", "Ga", "Ga", "Ga", "Ga", "N", "N", "N", "N", "Tl", "Tl", "Tl", "Tl", "Tl", "Tl", "Tl", "Tl", "Tl", "Tl", "Tl", "Tl", "Tl", "Tl", "Tl", "Tl"], "cartesian_positions_angstrom": [[4.797, 0.95, -15.946], [4.799, 4.649, -15.884], [1.591, 2.804, -15.891], [2.595, 4.609, -13.332], [2.675, 1.053, -13.319], [5.911, 2.77, -13.324], [6.397, 3.691, -10.063], [3.184, 5.505, -10.675], [3.181, 0.008, -10.681], [3.192, 3.656, -10.063], [4.783, 0.916, -10.063], [1.576, 0.923, -10.064], [4.799, 2.759, -10.67], [7.974, 2.755, -10.773], [4.783, 0.917, -8.076], [1.588, 0.922, -8.083], [3.187, 3.67, -8.082], [4.788, 2.759, -7.474], [7.97, 2.757, -7.468], [6.373, 5.524, -7.474], [3.186, 5.513, -7.475], [6.386, 3.682, -8.083], [0.001, -0.002, -5.5], [1.596, 2.76, -5.498], [3.188, 0.001, -5.5], [4.786, 2.762, -5.499], [4.784, 0.919, -4.884], [6.379, 3.682, -4.882], [1.593, 0.919, -4.882], [3.19, 3.68, -4.882], [4.783, 0.92, -2.917], [6.377, 3.682, -2.917], [1.594, 0.92, -2.917], [3.188, 3.682, -2.917], [0.0, 0.0, -2.277], [1.594, 2.761, -2.277], [3.188, 0.0, -2.277], [4.783, 2.761, -2.277], [0.0, 0.0, -0.32], [1.594, 2.761, -0.32], [3.188, 0.0, -0.32], [4.783, 2.761, -0.32], [4.783, 0.92, 0.32], [6.377, 3.682, 0.32], [1.594, 0.92, 0.32], [3.188, 3.682, 0.32], [4.783, 0.92, 2.277], [6.377, 3.682, 2.277], [1.594, 0.92, 2.277], [3.188, 3.682, 2.277], [0.0, 0.0, 2.917], [1.594, 2.761, 2.917], [3.188, 0.0, 2.917], [4.783, 2.761, 2.917], [0.001, 0.002, 4.874], [1.595, 2.764, 4.874], [3.189, 0.003, 4.874], [4.783, 2.764, 4.874], [4.782, 0.922, 5.505], [6.377, 3.684, 5.505], [1.594, 0.922, 5.505], [3.188, 3.684, 5.505], [1.594, 0.924, 7.467], [6.377, 3.685, 7.466], [4.783, 0.924, 7.466], [3.188, 3.685, 7.466], [4.782, 2.764, 8.089], [-0.001, 0.003, 8.089], [1.593, 2.764, 8.089], [3.188, 0.003, 8.089], [4.783, 2.767, 10.054], [3.188, 5.527, 10.054], [7.972, 2.767, 10.054], [3.189, 0.006, 10.055], [3.188, 3.686, 10.657], [4.782, 0.926, 10.659], [1.593, 0.925, 10.654], [6.377, 3.687, 10.659], [1.59, 0.925, 12.994], [4.781, 0.936, 13.008], [6.389, 3.696, 13.007], [3.192, 3.687, 13.007], [8.146, 4.746, 15.982], [4.972, 2.892, 15.985], [1.796, 1.083, 16.195], [3.386, 0.081, 18.9], [6.503, 1.959, 18.892], [3.371, 3.813, 18.829], [2.279, 1.969, 21.497], [5.452, 3.776, 21.538], [5.473, 0.071, 21.537], [3.312, 0.137, 24.177], [6.533, 1.914, 24.184], [3.365, 3.788, 24.216]]}, "structure_relaxed_in_r2scan": {"lattice_angstrom": [[6.377, 0.0, 0.0], [3.188, 5.523, 0.0], [-0.239, 0.509, 42.746]], "species": ["Tl", "Tl", "Tl", "Tl", "Tl", "Tl", "N", "Ga", "Ga", "N", "N", "N", "Ga", "Ga", "Ga", "Ga", "Ga", "N", "N", "N", "N", "Ga", "Ga", "Ga", "Ga", "Ga", "N", "N", "N", "N", "Ga", "Ga", "Ga", "Ga", "N", "N", "N", "N", "Ga", "Ga", "Ga", "Ga", "N", "N", "N", "N", "Ga", "Ga", "Ga", "Ga", "N", "N", "N", "N", "Ga", "Ga", "Ga", "Ga", "N", "N", "N", "N", "Ga", "Ga", "Ga", "Ga", "N", "N", "N", "N", "Ga", "Ga", "Ga", "Ga", "N", "N", "N", "N", "Tl", "Tl", "Tl", "Tl", "Tl", "Tl", "Tl", "Tl", "Tl", "Tl", "Tl", "Tl", "Tl", "Tl", "Tl", "Tl"], "cartesian_positions_angstrom": [[4.969, 0.9, -15.907], [4.782, 4.449, -15.845], [1.683, 2.71, -15.82], [2.636, 4.524, -13.292], [2.787, 0.761, -13.378], [6.001, 2.701, -13.28], [6.372, 3.721, -10.056], [3.183, 5.528, -10.726], [3.179, 0.038, -10.727], [3.194, 3.675, -10.073], [4.782, 0.932, -10.068], [1.567, 0.946, -10.072], [4.796, 2.767, -10.724], [7.956, 2.792, -10.723], [4.775, 0.926, -8.096], [1.576, 0.93, -8.096], [3.183, 3.679, -8.094], [4.779, 2.766, -7.47], [7.961, 2.769, -7.471], [6.364, 5.537, -7.472], [3.178, 5.521, -7.474], [6.368, 3.697, -8.089], [-0.002, 0.002, -5.505], [1.592, 2.766, -5.503], [3.185, 0.008, -5.504], [4.782, 2.765, -5.503], [4.782, 0.924, -4.882], [6.376, 3.688, -4.882], [1.59, 0.925, -4.882], [3.188, 3.685, -4.882], [4.783, 0.92, -2.917], [6.377, 3.682, -2.917], [1.594, 0.92, -2.917], [3.188, 3.682, -2.917], [0.0, 0.0, -2.277], [1.594, 2.761, -2.277], [3.188, 0.0, -2.277], [4.783, 2.761, -2.277], [0.0, 0.0, -0.32], [1.594, 2.761, -0.32], [3.188, 0.0, -0.32], [4.783, 2.761, -0.32], [4.783, 0.92, 0.32], [6.377, 3.682, 0.32], [1.594, 0.92, 0.32], [3.188, 3.682, 0.32], [4.783, 0.92, 2.277], [6.377, 3.682, 2.277], [1.594, 0.92, 2.277], [3.188, 3.682, 2.277], [0.0, 0.0, 2.917], [1.594, 2.761, 2.917], [3.188, 0.0, 2.917], [4.783, 2.761, 2.917], [0.003, 0.005, 4.879], [1.598, 2.766, 4.879], [3.192, 0.005, 4.879], [4.786, 2.766, 4.878], [4.786, 0.926, 5.506], [6.38, 3.687, 5.506], [1.598, 0.926, 5.507], [3.192, 3.687, 5.506], [1.596, 0.928, 7.471], [6.379, 3.688, 7.468], [4.784, 0.929, 7.469], [3.191, 3.689, 7.469], [4.785, 2.769, 8.096], [0.001, 0.007, 8.094], [1.597, 2.77, 8.092], [3.192, 0.007, 8.092], [4.785, 2.773, 10.067], [3.188, 5.531, 10.061], [7.98, 2.777, 10.06], [3.197, 0.012, 10.059], [3.195, 3.694, 10.674], [4.787, 0.934, 10.672], [1.599, 0.932, 10.646], [6.384, 3.694, 10.665], [1.645, 0.94, 12.952], [4.832, 0.985, 13.028], [6.447, 3.72, 12.996], [3.217, 3.724, 13.036], [8.101, 4.857, 15.879], [5.006, 3.05, 15.822], [1.826, 1.256, 16.048], [3.321, -0.009, 18.845], [6.446, 1.765, 18.875], [3.364, 3.647, 18.857], [2.051, 2.203, 21.479], [5.232, 4.119, 21.494], [5.163, 0.416, 21.523], [3.418, -0.178, 24.204], [6.628, 1.67, 24.098], [3.435, 3.51, 24.089]]}}], "run_times": ["structure search with the learned potential PET-MAD (94 atoms): 285 s on 16 vCPUs (Intel Xeon).", "r²SCAN relaxation in our DFT code (94 atoms): 66 s on 16 vCPUs (AMD EPYC).", "r²SCAN single point in our DFT code (94 atoms): 380 s on 16 vCPUs (AMD EPYC)."]}